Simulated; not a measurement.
{"property": "XPS core-level shifts at a defect", "host": "zircon, ZrSiO₄", "formula": "ZrSiO4", "space_group": "I4_1/amd", "defect": "F on a site of O next to N on a site of O", "symbol": "F_O–N_O(0)", "charge": 0, "series": ["Core-level shifts of F in zircon, ZrSiO₄", "Core-level shifts of N in zircon, ZrSiO₄", "Core-level shifts of the host's atoms around a guest on a site of O next to N on a site of O in zircon, ZrSiO₄"], "method": "Every value is calculated by DFT, and not measured, in the plane-wave PAW program VASP 6.6.1. The cell has 180 sites, on a lattice from r²SCAN in our DFT code, with one mean-value k-point, a cutoff of 410 eV and the PAW files F, N, O, Si_GW and Zr_sv. The start is the lowest state of this charge in an earlier search of many sites, shapes and spins, in r²SCAN and HSE06. Its relaxation is in the meta-GGA r²SCAN, as a closed shell. That state's bonds, charges and core levels are used to choose at most three atoms, within 5.5 Å of the defect. On that structure, r²SCAN, the screened hybrid HSE06 and the GGA PBEsol give each one's binding energy as the difference of two total energies (ΔSCF), without and with a whole core hole. Its electron leaves the cell, the valence electrons relax, and the atoms and the other core electrons are held. The hole has no spin, and there is no spin–orbit coupling. Such an energy holds a constant of the PAW file, so only its shift is given, from a reference in the same supercell. Our own code aligns each cell with the perfect one by its far atoms' core levels, and takes out the potential of a charged defect's images, as Kumagai and Oba's point charges (Phys. Rev. B 89, 195205) in the crystal's calculated static permittivity. Bader charges are from critic2, with the smooth valence density summed in the whole density's basins, so they can differ from all-electron ones. The warm-ups start from neutral atoms' density, which in a charged cell draws a harmless warning from VASP's mixer (BRMIX).", "definitions": "A positive shift is to a higher binding energy. It's that between two peaks of one sample, with one Fermi level, in the limit of few defects. A defect that moves the Fermi level also moves all the peaks together, which isn't counted. A charged defect's own potential is counted, with no screening by free carriers or by a nearby defect of the other sign. The initial-state part is from the Kohn–Sham core level in the ground state, and the screening part is the rest, which is negative where the electrons screen the hole better than at the reference. The final state is the one that an SCF with a closed shell reached, and there are no satellites, widths or intensities. Few atoms lie beside a dilute defect, so a shift doesn't show that its peak could be seen. A small v is a vacancy.", "lab_check": "This method missed its lab check, whose mark was a mean miss of 25%. On 36 shifts of a host's atom with one or two known bonds changed, r²SCAN's mean miss was 0.63 eV, or 56% of the measured shifts' mean size (59% in HSE06 and 52% in PBEsol). Of the 34 that were measured at 0.3 eV or more, it gave 33 the right sign and 1 almost no shift, but it gave the smaller shift of Si–H in silicon the wrong sign. All are lines of O, C, Si, Ge or As, so no metal's line was checked, and none was measured at a lone defect in a bulk crystal. They are of the same bond at a surface, at an interface or in a film, where its strain, screening and charge differ. Our shift was too large in 13 of the 14 where our defect was charged (mostly O–H), and too small in 15 of the 22 where it was neutral. On 6 shifts between two forms of a guest, mostly in heavily doped or implanted samples, r²SCAN's mean miss was 2.55 eV (89%), with every sign right. Most of that miss is from two shifts in SiO₂ between forms of opposite charge, which it made about 2.5 times too large.", "known_error": "In our tests in r²SCAN, a cell about twice as large moved 35 shifts at 16 charged defects by a mean 0.02 eV (1.5% of their mean size) and at most 0.08, and 12 shifts at 6 neutral ones by a mean 0.04 eV (6%) and at most 0.15, at a deep defect in silicon. A cutoff of 600 eV with harder PAW files for the light elements moved 20 shifts by a mean 0.01 eV (0.7%). Like atoms' core levels in the perfect cells differ by up to 0.04 eV, and mostly by under 0.01, so a shift of under 0.1 eV means little. Searching 61 defects again, with three times the random moves, found a lower state at 7 of their 183 stable charges (4%).", "notes": ["In our tests on a few gas molecules, the frozen core of this PAW file for Si made Si 2p shifts about 10% larger than all-electron ΔSCF's in PySCF with bonds to F or Cl, and about 20% with bonds to O."], "lines": [{"line": "F 1s", "atom": "F1", "which": "the defect's own F", "neighbours_in_r²SCAN": "1 Si at 1.71 Å and 2 Zr at 2.24 to 2.59 Å", "Bader_charge_in_r²SCAN_e": -0.87, "against": "the line of F_O(+1) in the same crystal", "shift_eV": {"r²SCAN": -0.86, "HSE06": -0.89, "PBEsol": -0.83}, "agreement_between_methods": "The three methods agree on the sign. They span 0.06 eV, or 7% of their mean size.", "parts_in_r²SCAN_eV": {"initial_state": -0.73, "screening": -0.13}, "alignment_and_images_included_in_r²SCAN_eV": -0.25, "reference_sites_in_r²SCAN": [{"neighbours": "1 Si at 1.68 Å and 2 Zr at 2.31 to 2.53 Å", "Bader_charge_e": -0.87}]}, {"line": "N 1s", "atom": "N2", "which": "the defect's own N", "neighbours_in_r²SCAN": "1 Si at 1.62 Å and 2 Zr at 2.08 to 2.14 Å", "Bader_charge_in_r²SCAN_e": -1.91, "against": "the line of N_O(-1) in the same crystal", "shift_eV": {"r²SCAN": 0.67, "HSE06": 0.7, "PBEsol": 0.64}, "agreement_between_methods": "The three methods agree on the sign. They span 0.06 eV, or 9% of their mean size.", "parts_in_r²SCAN_eV": {"initial_state": 0.58, "screening": 0.09}, "alignment_and_images_included_in_r²SCAN_eV": 0.26, "reference_sites_in_r²SCAN": [{"neighbours": "1 Si at 1.65 Å and 2 Zr at 2.03 to 2.15 Å", "Bader_charge_e": -1.87}]}, {"line": "Si 2p", "atom": "Si3", "which": "the Si whose bonds the defect changes most, or one of several such, which is on or near a site of its own, 1.6 Å from the nearest part of the defect", "neighbours_in_r²SCAN": "2 O at 1.61 Å, 1 N at 1.62 Å and 1 F at 1.71 Å", "Bader_charge_in_r²SCAN_e": 3.14, "against": "the line of Si in the perfect crystal", "shift_eV": {"r²SCAN": -0.06, "HSE06": -0.04, "PBEsol": -0.05}, "agreement_between_methods": "The three methods agree that it's within 0.1 eV of zero. They span 0.02 eV.", "parts_in_r²SCAN_eV": {"initial_state": 0.08, "screening": -0.14}, "alignment_and_images_included_in_r²SCAN_eV": 0.0, "reference_sites_in_r²SCAN": [{"neighbours": "4 O at 1.62 Å", "Bader_charge_e": 3.19}]}], "structure_in_r²SCAN": {"shape": "One F lies on a 3-fold site of O, with 1 Si at 1.71 Å and 2 Zr at 2.24 to 2.59 Å. One N lies on a 3-fold site of O, with 1 Si at 1.62 Å and 2 Zr at 2.08 to 2.14 Å. Those two atoms are 2.51 Å apart.", "largest_force_eV_per_Å": 0.03, "triplet_above_the_closed_shell_at_this_structure_and_k_point_eV": 4.64, "nearest_and_most_shifted_atoms": {"columns": "atom, x, y and z (Å from the defect's middle), Bader charge (e), and initial-state shift (eV; F 1s, N 1s, O 1s, Si 2p and Zr 3d) from its own site in the perfect crystal, or for one of the defect's own atoms from its reference", "rows": ["F1 0.003 -1.245 0.162 -0.87 -0.73", "N2 -0.002 1.245 -0.162 -1.91 +0.58", "Si3 -0.003 0.197 1.079 +3.14 +0.08", "Zr4 0.000 3.300 -0.497 +2.69 -0.50", "Zr5 -0.001 0.162 -2.009 +2.70 -0.31", "Zr6 -0.001 -3.393 -0.476 +2.74 +0.26", "O7 0.002 2.174 -2.494 -1.48 -0.02", "O8 0.000 -2.033 -2.300 -1.50 +0.04", "O9 1.220 0.047 2.124 -1.48 +0.08", "O10 -1.224 0.045 2.124 -1.49 +0.08", "O11 1.213 -3.295 1.432 -1.48 +0.09", "O12 -1.213 -3.293 1.431 -1.48 +0.09", "O13 -2.095 -0.016 -1.568 -1.49 -0.03", "O14 2.091 -0.018 -1.568 -1.49 -0.03", "O15 -1.227 3.364 1.457 -1.49 -0.11", "O16 1.229 3.363 1.458 -1.49 -0.11", "O17 -2.100 3.370 -0.909 -1.49 -0.11", "Si18 -0.001 -3.218 -3.430 +3.18 +0.12", "O19 -0.002 -4.486 -2.397 -1.48 +0.13", "O20 0.005 -5.405 -0.068 -1.47 +0.32", "O21 0.006 5.453 -0.052 -1.49 -0.25"]}, "references": {"F_O(+1)": "One F lies on a 3-fold site of O, with 1 Si at 1.68 Å and 2 Zr at 2.31 to 2.53 Å.", "N_O(-1)": "One N lies on a 3-fold site of O, with 1 Si at 1.65 Å and 2 Zr at 2.03 to 2.15 Å."}, "primitive_cell_Å": ["3.3114 3.3114 2.9940", "-3.3114 -3.3114 2.9940", "3.3114 -3.3114 -2.9940"], "supercell_matrix": [[-3, -2, -2], [2, 0, -1], [0, -1, 2]], "nearest_image_Å": 13.8}, "run_times": ["r²SCAN relaxation in VASP, with core levels and a triplet's single point, 3 runs (180 atoms): 1,590 to 1,967 s each on 16 vCPUs (AMD EPYC, Intel Xeon).", "r²SCAN relaxation of the perfect cell in VASP, with core levels (180 atoms): 726 s on 16 vCPUs (AMD EPYC).", "r²SCAN single point in VASP, and its Bader charges in critic2, 4 runs (180 atoms): 317 to 892 s each on 16 vCPUs (AMD EPYC, Intel Xeon).", "r²SCAN single points without a core hole and with each, in VASP, from a semilocal warm-up, 5 runs (180 atoms): 454 to 1,608 s each on 16 vCPUs (AMD EPYC).", "HSE06 single point without a core hole, in VASP, from a semilocal warm-up, 4 runs (180 atoms): 1,275 to 1,760 s each on 16 vCPUs (AMD EPYC, Intel Xeon).", "HSE06 single point with a core hole, in VASP, from a semilocal warm-up, 7 runs (180 atoms): 1,510 to 2,242 s each on 16 vCPUs (AMD EPYC, Intel Xeon).", "PBEsol single points without a core hole and with each, in VASP, from a semilocal warm-up, 5 runs (180 atoms): 357 to 679 s each on 16 vCPUs (AMD EPYC, Intel Xeon).", "PBEsol single point without a core hole, in VASP, from a semilocal warm-up (180 atoms): 254 s on 16 vCPUs (AMD EPYC)."]}